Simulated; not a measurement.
{"formula": "Mg2Mn3O8", "space_group": "C2/m", "property": "a calculation that gave no result", "of": {"calculation": "magnetocrystalline anisotropy", "settings": {"functional": "r2SCAN", "self-consistent": false}}, "method": {"name": "magnetocrystalline anisotropy, for the crystal as relaxed in r²SCAN+U (U = 1.7 eV on Mn)", "program": "dft"}, "notes": ["The remaining notes are on the crystal's structure and ground state.", "In our tests on oxides, the gap in r²SCAN with a U missed measured ones by 0.5 eV on average, and was about as often too wide as too narrow.", "r²SCAN+U can choose the wrong magnetic order, or give one to a crystal that really has none."], "structure": {"cell": {"a": 10.092, "b": 5.678, "c": 4.829, "beta": 107.95}, "sites": [["Mg", "4i", 0.279, 0, 0.8577], ["Mn", "2a", 0, 0, 0], ["Mn", "4h", 0, 0.2604, 0.5], ["O", "4i", 0.1036, 0, 0.4016], ["O", "4i", 0.3932, 0, 0.5777], ["O", "8j", 0.1133, 0.2268, 0.8921]], "relaxed_in": "r²SCAN+U (U = 1.7 eV on Mn)", "starting_structure": "a calculated one from the Materials Project"}, "ground_state": {"method": "r²SCAN+U", "program": "dft", "energy_above_hull_meV_per_atom": 6, "magnetic_order": "antiferromagnetic"}, "notes_on_the_results": {"notes": ["The anisotropy is not settled, since the spins' response to spin–orbit coupling comes out unstable. An unstable response may be the method's fault, or the calculated collinear order may be no minimum.", "The remaining notes are on the crystal's structure and ground state.", "The crystal lies 6 meV per atom above another structure of this formula, one built by analogy with a form of Ca₂Pt₃O₈, in space group R-3m."]}, "run_times": {"this_calculation": ["r²SCAN single point with force-theorem magnetic anisotropy, stopped by an error, 3 runs (26 atoms, 32 k-points, spin-polarised): 43 to 80 s each on 16 vCPUs (AMD EPYC), summing to 2.9 min."]}}